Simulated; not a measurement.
{"fragment": "CCHCC", "formula": "C4H", "face": "Rh(211)", "about": "Part of a network of reactions for the thermal atomic layer deposition of Rh on itself. The slab was cut from the crystal at rev-vdW-DF2's lattice (a = 3.811 Å), and is 8.4 Å thick, with its lowest 50% of atoms held. It has (111) terraces three atoms wide, between (100) steps. In rev-vdW-DF2's tests of this slab with Cl, CO and an adatom, a finer k-mesh than the energies' moved an energy of adsorption by up to 0.02 eV (1.3%), a wider cell (where the site was the same) by 0.006 eV (0.4%), and more held layers by 0.03 eV (1.7%), where the percentages are of those energies' mean size. The clean slab has no moment in rev-vdW-DF2, but r²SCAN+rVV10 has a magnetic state that is 2 meV an atom lower, which isn't used.", "method": "Plane-wave PAW DFT. rev-vdW-DF2 made the structures and vibrations, from starts that learned potentials proposed, and r²SCAN+rVV10, optB88-vdW and RPBE are single points on those structures. optB88-vdW is close kin to rev-vdW-DF2, so their agreement shows little, and RPBE has no dispersion, so it binds large fragments too weakly. A star marks what is adsorbed. Each fragment is alone in its cell on a clean face, where a film that grows is crowded and rough. Energies are electronic, with no zero-point energy unless they say so. The slab is Rh72, with its lowest 36 atoms held, in a cell of 1.07 nm² by 25 Å, with a dipole correction. Its k-mesh is 2×2 shifted for structures and 3×3 for energies, which are extrapolated from a Gaussian smearing of 0.2 eV. Each energy had a search for lower electronic states. rev-vdW-DF2's also tested for a magnet, and the other methods have spin only where it found one. Free molecules and solids were relaxed in rev-vdW-DF2 too, in cells and meshes of their own, and each method has one cutoff for them and the slab. Atoms count as bonded within 1.22 times the sum of their covalent radii plus 0.1 Å, and hollows of different stacking aren't told apart. Wavenumbers are with the slab held still, so by the reduced mass the stretch of a bond to one of its atoms is too low, by up to about half where that atom is much the lighter.", "search": "The learned potential PET-MAD relaxed 112 starts, which were made by docking it at random sites. It then tried 64 changes to the lowest. Another learned potential relaxed 144 more starts. DFT relaxed 5 of the proposed structures.", "known_errors": ["Against 9 binding energies of H, O and small molecules on Ru, Rh and Ir, derived from measurements, the mean absolute error was 0.33 eV (29% of the mean size) in rev-vdW-DF2, 0.49 (43%) in r²SCAN+rVV10, 0.33 (29%) in optB88-vdW and 0.29 (25%) in RPBE. In rev-vdW-DF2, all of them were too strong. RPBE's error is mostly that of NH₃ and two alkanes, which it binds too weakly or not at all. In rev-vdW-DF2, 7 differences between them of over 0.2 eV (0.61 on average) were 25% off, and 100% had the right sign. So rev-vdW-DF2 missed our pass mark (0.2 eV and 25%, with differences under 50% off and 85% right in sign). Trends between faces are barely tested. No measured case had a halogen, a precursor or a large ligand, or was on Mo or a compound.", "A random 75 early fragments were searched again, about three times as hard and from another seed. In rev-vdW-DF2 that found a state over 0.1 eV lower (3% of a mean formation energy) in 6 of them, by at most 0.8 eV. The larger ones among them had had about 50 to 65 starts on PET-MAD, where later ones have 112."], "first_starts_that_became_something_else_on_PET-MAD": {"cyclo[C(C)CCH]*": 2}, "formation_energy_eV": {"reaction": "4 CH4(g) → CCHCC* + 7.5 H2(g)", "rev-vdW-DF2": 4.82, "r²SCAN+rVV10": 5.26, "optB88-vdW": 5.12, "RPBE": 6.43, "range": "1.61 eV, 30% of their mean size (0.44 eV without RPBE)", "signs": "agree"}, "in_rev-vdW-DF2": {"bonded": "C to 4 Rh (×2); C to 2 Rh; C to 1 Rh", "bonds_to_the_slab_Å": {"C1–Rh(s)": [2.08, 2.11, 2.16, 2.24], "C2–Rh(s)": [2.03, 2.17], "C3–Rh(s)": [2.21], "C5–Rh(s)": [2.08, 2.09, 2.13, 2.29]}, "own_bonds_Å": {"C1–C2": 1.43, "C2–C3": 1.5, "C3–H4": 1.1, "C3–C5": 1.48}, "bader_charge_e": -0.9, "bader_charges_e": {"C1": -0.37, "C2": -0.17, "C3": -0.06, "H4": 0.08, "C5": -0.37}, "work_function_eV": {"clean": 5.15, "with_it": 5.07}, "d_band_centre_of_the_bonded_atoms_when_clean_eV": -1.77, "largest_move_of_a_slab_atom_Å": 0.16, "wavenumbers_cm-1": "247 305 339 349 373 391 412 495 635 722 881 995 1135 1160 2991", "poses_and_their_eV_above_it_on_the_structures_mesh": [["C to 4 Rh (×2); C to 2 Rh; C to 1 Rh", 0.0], ["C to 4 Rh; C to 2 Rh; C to 1 Rh; C to 3 Rh", 0.0], ["C to 3 Rh (×2); C to 2 Rh; C to 1 Rh", 0.19], ["C to 3 Rh; C to 1 Rh; C to 4 Rh", 0.3], ["C to 3 Rh; C to 1 Rh; C to 4 Rh", 0.41]], "structure_Å": "C1 0.00 0.00 0.19; C2 1.32 0.45 0.49; C3 2.45 -0.47 0.86; H4 2.99 -0.38 1.82; C5 2.16 -1.78 0.22; Rh(s) -0.67 1.27 -1.36; Rh(s) 1.42 -0.45 -1.49; Rh(s) -2.02 -0.47 0.05; Rh(s) 0.07 -2.15 0.03; Rh(s) 1.76 2.12 -0.56; Rh(s) 3.88 0.38 -0.58; Rh(s) 3.52 -2.14 -1.34; Rh(s) 2.11 -3.85 0.06"}, "run_times": ["a search for a fragment's poses with the learned potential PET-MAD (77 atoms): 342 s on 16 vCPUs (AMD EPYC).", "relaxations with a learned potential, and not DFT (77 atoms): 19 s on one shared H100.", "rev-vdW-DF2 relaxation of a slab, 6 runs (72 to 77 atoms): 34 to 278 s each on 16 vCPUs (AMD EPYC, Intel Xeon).", "rev-vdW-DF2 single point on a slab, with a search for lower electronic states, 4 runs (72 to 77 atoms): 25 to 671 s each on 16 vCPUs (AMD EPYC, Intel Xeon).", "r²SCAN+rVV10 single point on a slab, with a search for lower electronic states, 2 runs (72 to 77 atoms): 122 to 442 s each on 16 vCPUs (AMD EPYC, Intel Xeon).", "optB88-vdW single point on a slab, with a search for lower electronic states, 2 runs (72 to 77 atoms): 38 to 58 s each on 16 vCPUs (AMD EPYC).", "RPBE single point on a slab, with a search for lower electronic states, 2 runs (72 to 77 atoms): 29 to 69 s each on 16 vCPUs (AMD EPYC, Intel Xeon).", "rev-vdW-DF2 force constants of an adsorbate by finite differences in the DFT code (77 atoms): 989 s on 16 vCPUs (AMD EPYC)."]}